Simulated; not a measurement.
{"formula": "RbPt3", "space_group": "Pmmn", "property": "electric field gradients and quadrupole couplings", "method": {"name": "r²SCAN", "program": "our DFT code", "known_error": "In our tests on 74 crystals, 83 quadrupole couplings of various elements lay typically 10% from the measured ones, and within 25% four times in five, though small ones can be far off."}, "notes": ["The gradients are for atoms at rest. Vzz is the tensor's principal value of largest size. A coupling is the size of eQVzz/h, for the isotope's tabulated quadrupole moment Q (Stone, IAEA, INDC(NDS)-0833, 2021). A site's number counts its element's sites in the structure's order. The gradients are calculated with harder PAW data than usual, which can change the gradients at elements other than Pt by about a tenth.", "Spin–orbit coupling is left out, which can move the gradients at and beside Pt. In our tests it moved some heavy elements' by next to nothing, and Bi's in Bi₂Se₃ by over half."], "caution": "Some of these results are doubtful; see the notes after them.", "values": {"sites": {"Rb": {"Vzz_1e21_V_per_m2": -8.87, "asymmetry": 0.06, "isotope": "87Rb", "quadrupole_coupling_size_MHz": 28.6, "highest_NQR_line_MHz": 14.3}}}, "structure": {"origin_choice": 2, "cell": {"a": 4.492, "b": 7.753, "c": 6.202}, "sites": [["Rb", "2a", 0.25, 0.25, 0.0583], ["Pt", "2b", 0.25, 0.75, 0.4688], ["Pt", "4e", 0.25, 0.0793, 0.5514]], "relaxed_in": "r²SCAN", "starting_structure": "a calculated one from the Alexandria database"}, "ground_state": {"method": "r²SCAN", "program": "our DFT code", "energy_above_hull_meV_per_atom": 37, "magnetic_order": "none"}, "notes_on_the_results": {"notes": ["At Pt2, a coarser mesh of k-points changes the gradient by 5%.", "By Löwdin's projections, Pt1's d orbitals hold 8.97 electrons, and dxy + dx²−y² − (dxz + dyz)/2 − dz² is −0.54, with z along the axis of Vzz; Pt2's d orbitals hold 9.01 electrons, and dxy + dx²−y² − (dxz + dyz)/2 − dz² is −0.53, with z along the axis of Vzz. These counts move charge from anions to cations, so they compare only between sites with like neighbours, and to about 0.03 electron. A positive imbalance makes Vzz more positive, but uneven p orbitals, which aren't counted, often outweigh it.", "The gradient at Pt1 and Pt2 is what is left of large parts that cancel. In our repeats of gradients over 0.3 × 10²¹ V/m² that passed our other checks, our DFT code's and VASP's sizes differed by over a quarter at 3 of 36 sites of Pd and 12 of 55 of Pt.", "At Rb, a coarser mesh of k-points may change the gradient by up to a quarter, or by 0.04 × 10²¹ V/m² where it is small.", "The remaining notes are on the crystal's structure and ground state.", "Spin–orbit coupling takes the ground state's density of states at the Fermi level from 0.57 to 0.73 per eV per atom. So large a change may come from a sharp peak, and is then unreliable."]}, "run_times": {"this_property": ["Our DFT code, r²SCAN single point with electric field gradients, 2 runs (8 atoms, 800 eV cutoff): 33 s (840 k-points) and 58 s (1,872 k-points) on 16 vCPUs (Intel Xeon).", "Our DFT code, r²SCAN single point (8 atoms, 420 k-points): 49 s on 4 vCPUs (Intel Xeon).", "Together these used 28 vCPU-minutes."]}}